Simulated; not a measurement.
{"formula": "Na2CuF6", "space_group": "P2_1/c", "property": "electric field gradients and quadrupole couplings", "method": {"name": "r²SCAN", "program": "dft", "known_error": "In our tests on 74 crystals, none a known magnet or with a U, 83 quadrupole couplings lay typically 10% from the measured ones, but small ones can be far off, and in four salts with nearly degenerate d orbitals Fe's Mössbauer splittings were mostly 1.6 to 3 times too large."}, "notes": ["The gradients are for atoms at rest. Vzz is the tensor's principal value of largest size. A coupling is the size of eQVzz/h, for the isotope's tabulated quadrupole moment Q (Stone, IAEA, INDC(NDS)-0833, 2021). A site's number counts its element's sites in the structure's order.", "The gradients are those of the magnetic state, whose order, uneven filling of the orbitals or slight distortion can give a site a gradient or an asymmetry that the structure's symmetry forbids. Where it makes a site's atoms differ, the largest is given. An NQR line leaves out the hyperfine field of that order, which would split it.", "The remaining notes are on the crystal's structure and ground state.", "r²SCAN can choose the wrong magnetic order, or give one to a crystal that really has none."], "caution": "The crystal's structure or ground state is in some doubt; see the notes after the results.", "values": {"sites": {"Na": {"Vzz_1e21_V_per_m2": -0.32, "asymmetry": 0.67, "isotope": "23Na", "quadrupole_coupling_size_MHz": 0.809, "highest_NQR_line_MHz": 0.434}, "Cu": {"Vzz_1e21_V_per_m2": -12.4, "asymmetry": 0.64, "Vzz_axis": "towards a neighbouring F", "isotope": "63Cu", "quadrupole_coupling_size_MHz": 66.2, "highest_NQR_line_MHz": 35.3}, "F1": {"Vzz_1e21_V_per_m2": 25.7, "asymmetry": 0.1}, "F2": {"Vzz_1e21_V_per_m2": 22.8, "asymmetry": 0.08}, "F3": {"Vzz_1e21_V_per_m2": 15.3, "asymmetry": 0.07}}}, "structure": {"cell": {"a": 5.473, "b": 5.721, "c": 8.551, "beta": 121.49}, "sites": [["Na", "4e", 0.307, 0.0834, 0.7643], ["Cu", "2a", 0, 0, 0], ["F", "4e", 0.0939, 0.0477, 0.2282], ["F", "4e", 0.2109, 0.7363, 0.0667], ["F", "4e", 0.3302, 0.1711, 0.0485]], "relaxed_in": "r²SCAN", "starting_structure": "a calculated one from the Alexandria database"}, "ground_state": {"method": "r²SCAN", "program": "dft", "energy_above_hull_meV_per_atom": 11, "magnetic_order": "antiferromagnetic", "kind_of_order_is_decided_in_this_method": false}, "notes_on_the_results": {"notes": ["By Löwdin's projections, Cu's d orbitals hold 8.72 electrons, and dxy + dx²−y² − (dxz + dyz)/2 − dz² is −0.31, with z along the axis of Vzz. These counts move charge from anions to cations, so they compare only between sites with like neighbours, and to about 0.03 electron. A positive imbalance makes Vzz more positive, but uneven p orbitals, which aren't counted, often outweigh it.", "The remaining notes are on the crystal's structure and ground state.", "Learned potentials relaxed some other structures of this formula and put them higher, and DFT didn't calculate them, so one may still be lower.", "The magnetic order is undecided, since the lowest states are too close to rank with confidence.", "The gap depends on the order: in r²SCAN and on the same k-points, another state, with a net moment of 1.0 μB per formula unit, has a gap that is 0.09 eV narrower.", "Without a U, the gap in r²SCAN of a compound with moments on an open d shell can be several times too narrow."]}, "run_times": {"this_property": ["r²SCAN single point with electric field gradients (18 atoms, 168 k-points, spin-polarised): 43 s on 16 vCPUs (Intel Xeon).", "r²SCAN single point (18 atoms, 168 k-points, spin-polarised): 52 s on 16 vCPUs (Intel Xeon).", "Together these used 25 vCPU-minutes."]}}